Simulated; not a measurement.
{"formula": "FrBi2F7", "space_group": "Cmmm", "property": "refractive index and optical absorption", "method": {"name": "r²SCAN with spin–orbit coupling, by independent particles, with the shift that would give HSE06's gap without the coupling, and without excitons, local fields or phonons", "program": "dft", "known_error": "In our tests it missed 15 measured gaps of compounds of Tl, Pb or Bi by 0.4 eV on average, mostly too low, and eight refractive indices were 4% too high."}, "notes": ["Each transition is smeared by 0.1 eV, which limits how well an onset is placed.", "The remaining notes are on the crystal's structure and ground state.", "Nearly all the compounds of Fr from which the hull is built are copies of like elements' compounds, so a missing competing phase is likelier than usual.", "Without spin–orbit coupling, the gap in r²SCAN of a compound of Pb, Bi or Po can be far wider than the real one, as it is in PbTe and Bi₂Te₃.", "With spin–orbit coupling a gap in r²SCAN is usually too narrow, so it needn't be nearer the real one than the gap without."], "caution": "The crystal's structure or ground state is in some doubt; see the notes after the results.", "values": {"refractive_index_at_long_wavelengths": 1.73, "electronic_permittivity": 2.99, "refractive_index_at_589_nm": 1.77, "refractive_index_at_589_nm_by_polarisation": {"along a": 1.73, "along b": 1.76, "along c": 1.82}, "birefringence_at_long_wavelengths": 0.061, "birefringence_at_589_nm": 0.089, "abbe_number": 21, "onset_of_direct_absorption_at_1_per_μm_eV": 3.95, "onset_above_band_gap_eV": 0.06, "onset_of_direct_absorption_at_10_per_μm_eV": 4.0, "direct_absorption_at_589_nm_per_μm": 0, "efficiency_of_an_ideal_solar_cell_0.5_μm_thick_by_direct_absorption_percent": 0.0}, "structure": {"cell": {"a": 7.283, "b": 11.992, "c": 4.559}, "sites": [["Fr", "2a", 0, 0, 0], ["Bi", "4j", 0, 0.3075, 0.5], ["F", "2c", 0.5, 0, 0.5], ["F", "4i", 0, 0.292, 0], ["F", "8q", 0.1868, 0.1487, 0.5]], "relaxed_in": "r²SCAN", "starting_structure": "a guess, made by putting other elements into another crystal's structure, with its cell estimated from like compounds, by learned potentials and a fit to DFT's volumes"}, "ground_state": {"method": "r²SCAN", "program": "dft", "energy_above_hull_meV_per_atom": 12, "magnetic_order": "none"}, "notes_on_the_results": {"notes": ["Every transition is moved up by 0.72 eV, which without the coupling would make the least direct gap 4.90 eV, as in HSE06. The coupling narrows r²SCAN's least direct gap by 0.95 eV, to 3.22 eV, which the shift makes 3.95 eV. It narrows r²SCAN's band gap by 1.00 eV, and the same change turns the 4.89 eV in HSE06 into 3.88 eV.", "All polarisations reach 1 per μm together, at 3.95 eV.", "Up to 11 eV, the mean ε₂, smoothed by 0.1 eV, has peaks of 1.5 at 4.2 eV, 2.4 at 6.3 eV, 3.1 at 7.6 eV and 1.8 at 9.5 eV.", "Without the coupling, by the same functional and shift, absorption would reach 1 per μm at 4.90 eV, which is 0.01 eV above its band gap of 4.89 eV; the spread between polarisations would be 1.01 eV; the index at 589 nm would be 1.71; the Abbe number would be 32.9; a film's efficiency would be 0.0%.", "The remaining notes are on the crystal's structure and ground state.", "The crystal lies 12 meV per atom above another structure of this formula, one built by analogy with a form of CsSb₂F₇, in space group C2/c."]}, "run_times": {"this_property": ["r²SCAN single point (10 atoms, 48 k-points): 18 s on 4 vCPUs (Intel Xeon).", "HSE06 single point with band energies (10 atoms, 36 k-points, bands at 7 k-points): 24 s on 16 vCPUs (Intel Xeon).", "r²SCAN+SOC single point with band energies (10 atoms, 48 k-points, with a search for the band edges over many further k-points): 3.0 min on 16 vCPUs (Intel Xeon).", "r²SCAN+SOC single point with independent-particle optics (10 atoms, 90 k-points, 5,760-point k-mesh for the optics, 78 empty bands): 51 min on 32 vCPUs (Intel Xeon).", "r²SCAN single point with independent-particle optics (10 atoms, 90 k-points, 5,760-point k-mesh for the optics, 39 empty bands): 4.9 min on 16 vCPUs (Intel Xeon).", "r²SCAN single point with independent-particle optics (10 atoms, 80 k-points, 39 empty bands, k·p interpolation between the k-points): 6.0 min on 4 vCPUs (Intel Xeon).", "Together these used 30 vCPU-hours."]}}